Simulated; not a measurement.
{"formula": "YZrCu2", "space_group": "P4/mmm", "property": "magnetic ground state among collinear orders", "method": {"name": "r²SCAN", "program": "dft", "known_error": "On metals with no moment on V to Ni or in an f shell in our tests, it told rightly whether a magnet has a net moment or is an antiferromagnet in 4 of 7, gave moments to 7 of 18 that have no magnetic order, and made weak magnets' moments several times too large. Its competing phases and elements may have used any of our builds. Put on one zero, their energies agreed within 0.13 meV per atom in nine of ten, but about one magnetic run in fifty ended in another state."}, "notes": ["The moments are spins alone, and a site's is that within a sphere whose radius is about 0.4 of its atom's shortest bond."], "caution": "Some of these results are doubtful; see the notes after them.", "structure": {"cell": {"a": 3.356, "c": 6.749}, "sites": [["Y", "1a", 0, 0, 0], ["Zr", "1b", 0, 0, 0.5], ["Cu", "2h", 0.5, 0.5, 0.2851]], "relaxed_in": "r²SCAN", "starting_structure": "a calculated one from the Alexandria database"}, "values": {"magnetic_order": "antiferromagnetic", "kind_of_order_is_decided_in_this_method": false, "net_moment_μB_per_formula_unit": 0.0, "site_moments_μB": {"Zr": [0.21, -0.21], "Cu": [0.04, -0.04]}, "list_of_orders": [{"order": "the ground state's order (spins opposed in none of the Zr–Zr pairs at 6.71 Å and all at 6.75 Å)", "energy_meV_per_magnetic_atom": -0.6}, {"order": "parallel spins", "energy_meV_per_magnetic_atom": 0}, {"order": "no moments", "energy_meV_per_magnetic_atom": 22}]}, "ground_state": {"method": "r²SCAN", "program": "dft", "energy_above_hull_meV_per_atom": 53}, "notes_on_the_results": {"notes": ["By their coarse meshes of k-points, the list's energies can be several meV off.", "The magnetic order is undecided, since the lowest states are too close to rank with confidence. One of them has a net moment of 0.4 μB per formula unit, and the values are for another. Spins are parallel out to 6.71 Å, and opposed in all of the Zr–Zr pairs at 6.75 Å and in none at 7.50 Å. The spins form alternating (001) layers, 6.7 Å apart. DFT often gives a metal weak moments that the real one lacks, so this one's may not be real.", "This is the lowest state found from eight collinear starts. The list's distances and energies, per Zr, are from rougher runs with fewer k-points, on the structure relaxed from parallel spins. With the full k-points, and relaxed only where that promised a gain, this state lies 1.7 meV per Zr below parallel spins. Relaxing this order promised next to no gain, so its structure is the one to which the parallel start relaxed."]}}